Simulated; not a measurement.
{"material": "amorphous SiO₂/largely crystalline HfO₂ with an oxide layer of 75% Ta and 25% Nb", "family": "dipole layers between amorphous silica and largely crystalline hafnia", "design": {"dopant": "Ta", "codopant": "Nb", "share": 25}, "added_cations_1e14_per_cm2": {"Nb": 1.81, "Ta": 5.44}, "method": "Learned potentials made this structure. NEP89 quenched the two films, and PET-MAD relaxed them, and then, with every mass set to 25 u, melted the middle of the stack at 5000 K, held it at 3200 K for 4.5 ps, cooled it to 1400 K in 9 ps and then to 100 K, and relaxed it. r²SCAN at 500 eV (PAW, Γ point, dipole correction) then relaxed it for up to 12 steps, towards 0.12 eV/Å. Atoms tagged 0 stayed where the potentials put them, and those tagged 2 moved as one body. The undoped stacks' and crystalline oxides' values were calculated beforehand in the DFT code, with the same PAW files. A threshold shift is the vacuum step of a blank, which is the same stack with a layer of HfO₂, less this stack's.", "check_against_measurements": "This method missed its check: for six elements, differences between mean shifts were 0.32 V off, where 0.25 was allowed and predicting no change gives 0.44. That supports a large change's direction, and not its size. The other quantities are unchecked. No measured shift was compared for Nb.", "limits": "There is no silicon channel, gate metal or fixed charge, and the layer was put at the interface by hand. The potentials have no explicit long-range electrostatics. PET-MAD's energies favour large dipoles more than r²SCAN's do, so it probably exaggerates differences between layers. The slab's free faces can set its gap. The melt's height is fixed by an assumed volume for each oxide, which the added thickness mostly repeats.", "note": "This is one small glass. Its step scatters from glass to glass by 0.6 to 1.2 V, depending on the layer, so only the mean of many is a prediction. A state's shares are as the DFT code divides it among the atoms, and another division would give other shares.", "zero_of_the_shifts": "The blank only adds HfO₂ to HfO₂, which should shift nothing, yet its vacuum step lies 0.26 ± 0.05 V from that of the stack with no layer, for an unknown cause. So the zero of these shifts is unsure by about that much, and those from the blank were mostly more negative than the measured ones. This layer's mean shift is negative from the blank and positive from the stack with no layer, so the calculation doesn't show which way it moves a threshold.", "threshold_shift_of_all_cells_V": {"mean": -0.196, "standard_error": 0.076, "cells": 127, "mean_from_the_stack_with_no_layer": 0.067}, "r2SCAN": {"vacuum_step_hafnia_less_silica_eV": -0.885, "slab_gap_eV": 3.088, "highest_filled_state_shares": {"Si": 0.0, "O": 0.95, "Hf": 0.05, "Ta": 0.0, "Nb": 0.0}, "lowest_empty_state_shares": {"Si": 0.0, "O": 0.33, "Hf": 0.04, "Ta": 0.09, "Nb": 0.54}, "threshold_shift_V": -0.658, "largest_force_left_eV_per_angstrom": 0.116, "dopants": {"Nb": {"effective_coordination_number": 4.47, "oxygen_bond_angstrom": 1.9, "share_of_its_oxygens_on_Si": 0.22, "share_of_its_oxygens_on_Hf": 0.44}, "Ta": {"effective_coordination_number": 4.79, "oxygen_bond_angstrom": 1.94, "share_of_its_oxygens_on_Si": 0.04, "share_of_its_oxygens_on_Hf": 0.74}}, "Si_O_Si_bridges": 45, "oxygens_on_one_Si": 6, "O_O_bonds": 0}, "structure_from_the_learned_potentials": {"cell_angstrom": [10.5, 10.5, 30.0], "elements": "Si O Si Si Si O O O O Si O O Si O O O O O Si O O Si O O Si Si O Si O Si O O O O Si O O Si O Si O O O Si Si O Si Si Si O Si O O O Si O O O O O O O O Si O O O O O Si O O Hf O Hf O O O O O O Hf O O O Hf Hf O Hf O O Hf Hf Hf O O Hf O Hf O O Hf Hf Hf O Hf O O O Hf O O Hf Hf Hf O O O O O O Hf O O Hf O O O O O O O O O O Hf O O Hf Hf O O O O O Ta Ta O O O O O Ta O O Ta O O O Ta O Nb O O O O O Ta Nb O O O", "tags": "0000100111000100000111001101100111011011100001101100001110011011110010002212121222122121222221112111211221222211221221211221112222211111121111111111111111111111111111111111", "positions_angstrom": [[8.664, 9.329, 6.387], [10.185, 8.838, 6.326], [7.684, 6.596, 6.24], [7.259, 2.282, 8.666], [8.408, 8.686, 11.252], [2.057, 10.131, 6.308], [5.978, 1.662, 7.872], [2.732, 6.193, 11.922], [5.007, 7.593, 11.98], [2.783, 2.386, 9.23], [9.453, 3.037, 5.393], [3.985, 9.291, 7.783], [4.941, 5.082, 6.413], [0.076, 0.64, 9.289], [10.035, 4.465, 7.642], [1.264, 8.725, 8.372], [8.048, 9.364, 7.907], [1.68, 3.224, 8.439], [7.469, 8.053, 8.706], [4.595, 10.03, 12.959], [3.586, 7.38, 9.749], [0.201, 9.781, 12.244], [6.226, 5.941, 5.897], [8.746, 0.332, 5.776], [5.221, 4.366, 9.352], [4.07, 6.595, 11.099], [8.416, 2.32, 7.55], [9.539, 1.335, 10.389], [4.182, 3.138, 9.432], [5.539, 1.998, 6.326], [4.389, 0.881, 6.056], [7.656, 7.608, 10.289], [9.451, 9.037, 9.972], [7.994, 1.436, 9.871], [3.386, 0.126, 7.097], [2.095, 2.335, 10.715], [0.811, 4.828, 10.16], [2.026, 5.938, 6.26], [2.906, 8.367, 14.495], [5.395, 9.19, 11.816], [6.716, 3.697, 9.284], [6.88, 1.986, 5.404], [7.811, 8.13, 5.639], [4.512, 8.522, 9.084], [0.859, 4.606, 8.556], [10.007, 2.813, 10.835], [9.921, 5.723, 14.609], [1.22, 8.806, 6.75], [0.962, 3.467, 11.09], [4.956, 5.303, 10.651], [9.922, 4.499, 6.013], [8.8, 5.603, 5.618], [1.813, 5.718, 7.861], [5.887, 7.891, 8.566], [1.87, 5.445, 13.062], [1.366, 3.976, 12.566], [3.408, 2.085, 14.056], [4.932, 5.23, 8.017], [3.539, 5.602, 5.795], [1.22, 9.434, 10.992], [9.679, 0.493, 11.783], [0.9, 5.006, 5.497], [4.899, 9.579, 10.3], [0.445, 9.546, 9.551], [7.055, 9.386, 11.929], [9.556, 8.581, 12.435], [4.967, 3.49, 6.102], [1.839, 7.519, 6.007], [0.312, 9.522, 16.551], [8.409, 1.913, 5.979], [7.998, 6.759, 7.854], [3.024, 1.074, 8.341], [6.237, 5.286, 23.081], [7.349, 3.536, 22.791], [1.936, 0.096, 20.589], [10.07, 0.033, 22.593], [0.835, 1.767, 20.94], [7.679, 1.786, 24.605], [1.762, 6.795, 16.726], [4.87, 1.783, 24.557], [10.069, 3.528, 22.589], [3.573, 0.033, 24.18], [8.871, 3.471, 19.836], [2.1, 0.032, 22.788], [7.35, 0.038, 22.791], [7.174, 8.429, 19.292], [0.985, 1.783, 23.07], [3.289, 3.354, 18.828], [0.987, 8.783, 23.072], [2.428, 8.784, 24.602], [2.428, 1.786, 24.596], [8.825, 3.533, 24.178], [0.987, 5.282, 23.071], [10.168, 6.221, 17.391], [5.792, 10.311, 16.096], [4.536, 2.377, 16.544], [6.238, 8.787, 23.079], [0.867, 4.772, 18.354], [7.45, 4.607, 19.082], [6.823, 5.214, 17.11], [4.821, 0.036, 22.597], [10.16, 7.298, 20.476], [1.888, 8.673, 17.635], [8.824, 0.035, 24.18], [7.681, 5.284, 24.607], [0.22, 3.533, 20.18], [10.122, 1.784, 24.549], [4.871, 5.284, 24.555], [2.099, 7.033, 22.789], [6.234, 1.786, 23.08], [6.01, 1.83, 21.015], [6.14, 3.041, 18.741], [3.573, 7.032, 24.181], [3.571, 3.533, 24.18], [6.257, 1.344, 17.516], [10.068, 7.032, 22.589], [4.871, 8.783, 24.552], [3.465, 1.436, 20.712], [2.428, 5.283, 24.601], [8.261, 9.587, 14.86], [6.563, 10.311, 19.006], [8.827, 7.033, 24.18], [7.681, 8.789, 24.606], [3.807, 8.306, 16.986], [4.769, 3.373, 20.39], [3.543, 9.18, 20.567], [4.82, 7.033, 22.596], [10.123, 5.281, 24.546], [4.82, 3.533, 22.597], [2.1, 3.535, 22.784], [10.123, 8.778, 24.548], [8.775, 6.272, 19.025], [7.421, 8.235, 17.254], [0.273, 7.769, 18.558], [4.44, 0.856, 18.455], [2.834, 5.339, 18.359], [0.612, 5.379, 20.917], [7.349, 7.037, 22.796], [5.072, 0.146, 20.441], [3.001, 10.415, 14.158], [3.933, 5.334, 16.684], [5.916, 8.716, 20.969], [6.301, 4.839, 20.711], [0.926, 8.818, 20.972], [2.707, 0.397, 16.141], [6.706, 8.802, 15.691], [4.284, 7.314, 20.451], [2.001, 0.013, 18.602], [0.822, 2.248, 18.216], [1.115, 10.249, 13.484], [8.643, 8.503, 20.519], [7.202, 2.522, 16.048], [3.787, 3.501, 15.152], [8.346, 0.548, 17.318], [2.187, 3.141, 16.337], [2.877, 1.638, 17.621], [2.914, 5.268, 14.333], [10.144, 1.813, 15.525], [5.528, 4.195, 14.659], [3.653, 7.07, 15.63], [9.128, 4.176, 17.207], [0.18, 3.2, 16.705], [5.528, 7.432, 15.084], [0.395, 4.801, 15.574], [3.785, 5.376, 20.319], [5.592, 7.082, 19.169], [2.811, 7.281, 19.148], [9.449, 0.087, 15.977], [7.18, 4.278, 15.601], [0.457, 6.192, 13.445], [9.442, 6.875, 15.645], [8.566, 4.852, 14.306]]}, "structure_after_r2SCAN": {"cell_angstrom": [10.5, 10.5, 30.0], "elements": "Si O Si Si Si O O O O Si O O Si O O O O O Si O O Si O O Si Si O Si O Si O O O O Si O O Si O Si O O O Si Si O Si Si Si O Si O O O Si O O O O O O O O Si O O O O O Si O O Hf O Hf O O O O O O Hf O O O Hf Hf O Hf O O Hf Hf Hf O O Hf O Hf O O Hf Hf Hf O Hf O O O Hf O O Hf Hf Hf O O O O O O Hf O O Hf O O O O O O O O O O Hf O O Hf Hf O O O O O Ta Ta O O O O O Ta O O Ta O O O Ta O Nb O O O O O Ta Nb O O O", "tags": "0000100111000100000111001101100111011011100001101100001110011011110010002212121222122121222221112111211221222211221221211221112222211111121111111111111111111111111111111111", "positions_angstrom": [[8.664, 9.329, 6.387], [10.185, 8.838, 6.326], [7.684, 6.596, 6.24], [7.259, 2.282, 8.666], [8.44, 8.63, 11.223], [2.057, 10.131, 6.308], [5.978, 1.662, 7.872], [2.826, 6.116, 11.889], [5.074, 7.574, 11.948], [2.79, 2.387, 9.224], [9.453, 3.037, 5.393], [3.985, 9.291, 7.783], [4.941, 5.082, 6.413], [0.066, 0.619, 9.323], [10.035, 4.465, 7.642], [1.264, 8.725, 8.372], [8.048, 9.364, 7.907], [1.68, 3.224, 8.439], [7.469, 8.053, 8.706], [4.67, 9.987, 12.938], [3.601, 7.369, 9.748], [0.195, 9.68, 12.265], [6.226, 5.941, 5.897], [8.746, 0.332, 5.776], [5.239, 4.359, 9.34], [4.138, 6.577, 11.074], [8.416, 2.32, 7.55], [9.526, 1.292, 10.433], [4.185, 3.145, 9.427], [5.539, 1.998, 6.326], [4.389, 0.881, 6.056], [7.656, 7.572, 10.275], [9.468, 8.978, 9.939], [7.993, 1.434, 9.878], [3.386, 0.126, 7.097], [2.098, 2.297, 10.695], [0.788, 4.778, 10.165], [2.026, 5.938, 6.26], [3.095, 8.211, 14.465], [5.454, 9.167, 11.788], [6.732, 3.699, 9.267], [6.88, 1.986, 5.404], [7.811, 8.13, 5.639], [4.512, 8.522, 9.084], [0.859, 4.606, 8.556], [10.016, 2.746, 10.928], [10.149, 5.535, 14.582], [1.22, 8.806, 6.75], [0.969, 3.422, 11.098], [5.035, 5.3, 10.634], [9.922, 4.499, 6.013], [8.8, 5.603, 5.618], [1.813, 5.718, 7.861], [5.887, 7.891, 8.566], [2.043, 5.334, 13.056], [1.444, 3.905, 12.558], [3.53, 1.938, 13.993], [4.932, 5.23, 8.017], [3.539, 5.602, 5.795], [1.228, 9.408, 11.004], [9.664, 0.392, 11.799], [0.9, 5.006, 5.497], [4.916, 9.575, 10.292], [0.454, 9.529, 9.562], [7.109, 9.368, 11.895], [9.586, 8.446, 12.383], [4.967, 3.49, 6.102], [1.839, 7.519, 6.007], [0.639, 9.293, 16.482], [8.409, 1.913, 5.979], [7.998, 6.759, 7.854], [3.024, 1.074, 8.341], [6.585, 5.049, 22.981], [7.697, 3.299, 22.69], [2.278, -0.139, 20.505], [10.418, -0.204, 22.493], [1.191, 1.531, 20.85], [8.027, 1.55, 24.504], [2.055, 6.567, 16.661], [5.218, 1.546, 24.456], [10.417, 3.292, 22.488], [3.921, -0.204, 24.079], [9.215, 3.238, 19.751], [2.448, -0.205, 22.687], [7.698, -0.199, 22.691], [7.52, 8.183, 19.206], [1.333, 1.546, 22.97], [3.632, 3.123, 18.74], [1.335, 8.546, 22.972], [2.776, 8.547, 24.502], [2.776, 1.549, 24.495], [9.173, 3.296, 24.077], [1.335, 5.045, 22.97], [10.483, 5.985, 17.33], [6.12, 10.081, 16.013], [4.819, 2.167, 16.432], [6.586, 8.55, 22.979], [1.178, 4.527, 18.286], [7.805, 4.351, 18.95], [7.115, 4.953, 16.98], [5.169, -0.201, 22.496], [10.486, 7.07, 20.396], [2.189, 8.438, 17.58], [9.172, -0.202, 24.079], [8.029, 5.047, 24.506], [0.55, 3.3, 20.132], [10.47, 1.547, 24.449], [5.219, 5.048, 24.455], [2.447, 6.796, 22.688], [6.582, 1.549, 22.98], [6.354, 1.589, 20.911], [6.487, 2.791, 18.623], [3.921, 6.795, 24.08], [3.919, 3.296, 24.079], [6.61, 1.097, 17.402], [10.416, 6.795, 22.489], [5.219, 8.546, 24.452], [3.813, 1.195, 20.584], [2.776, 5.046, 24.501], [8.567, 9.373, 14.747], [6.936, 10.077, 18.905], [9.175, 6.797, 24.08], [8.029, 8.553, 24.506], [4.114, 8.093, 16.911], [5.139, 3.14, 20.283], [3.895, 8.948, 20.464], [5.168, 6.797, 22.496], [10.471, 5.044, 24.445], [5.168, 3.296, 22.497], [2.448, 3.298, 22.684], [10.471, 8.542, 24.448], [9.07, 6.057, 18.935], [7.722, 8.019, 17.159], [0.591, 7.534, 18.487], [4.799, 0.622, 18.348], [3.147, 5.11, 18.265], [0.954, 5.149, 20.825], [7.697, 6.8, 22.696], [5.433, -0.091, 20.327], [3.069, 10.253, 14.12], [4.226, 5.146, 16.576], [6.262, 8.474, 20.866], [6.665, 4.6, 20.583], [1.273, 8.573, 20.87], [2.988, 0.222, 16.061], [7.029, 8.581, 15.592], [4.63, 7.082, 20.348], [2.354, -0.22, 18.521], [1.144, 1.988, 18.137], [1.081, 10.078, 13.552], [8.97, 8.264, 20.457], [7.504, 2.278, 15.915], [4.036, 3.314, 15.077], [8.716, 0.33, 17.171], [2.482, 2.975, 16.315], [3.214, 1.431, 17.577], [3.152, 5.096, 14.25], [10.494, 1.615, 15.429], [5.781, 3.957, 14.53], [3.946, 6.896, 15.536], [9.415, 3.924, 17.158], [0.478, 2.973, 16.655], [5.794, 7.24, 14.964], [0.646, 4.604, 15.513], [4.131, 5.138, 20.209], [5.92, 6.858, 19.053], [3.136, 7.038, 19.062], [9.811, -0.143, 15.824], [7.436, 4.033, 15.463], [0.676, 6.131, 13.473], [9.656, 6.657, 15.64], [8.823, 4.659, 14.211]]}, "run_times": ["melt and quench of 2 cells with the learned potential PET-MAD, 64 runs (172 atoms): 3,466 to 6,627 s each on 4 vCPUs (AMD EPYC, Intel Xeon).", "r²SCAN relaxation, 128 runs (172 atoms): 137 to 808 s each on 16 vCPUs (AMD EPYC, Intel Xeon).", "HSE06 single point, 4 runs (172 atoms): 474 to 618 s each on 16 vCPUs (AMD EPYC)."]}